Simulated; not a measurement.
{"reaction": "Al(iPr)3 + H2O → Al(iPr)2(OH) + C3H8", "what": "Exchange of iPr in triisopropylaluminium with H2O, in the gas", "ligands": {"iPr": "isopropyl", "OH": "hydroxo"}, "about": "Each species is calculated as one uncharged molecule in vacuum, in its lowest form found, whatever its form in a real solid, liquid or vapour. Molecules are chosen to fill series, and some have never been made.", "series": ["Exchange of X in AlX3 with H2O, in the gas", "Exchange of iPr in Al(iPr)3 with a co-reactant, in the gas"], "method": {"program": "The DFT code, in Gaussian basis sets, with all electrons and scalar relativity (X2C).", "structures": "Shapes, conformers and spins were searched with the learned potential OrbMol-v2. The lowest few of each spin were then relaxed in PBE0-D3(BJ), which also gave the harmonic vibrations. That used x2c-TZVPPall on C and H, and the energies' basis on other atoms.", "energies": "Single points on those structures, each with a search for lower electronic states, in x2c-TZVPPall (quadruple zeta from K on) with added diffuse functions, and with no counterpoise correction. Open shells are unrestricted, and so is a singlet where that lowers it. Each species has the spin that is lowest in ωB97M-V, which is the main method. ωB97M(2) is a double hybrid.", "CCSD(T)": "On restricted Hartree–Fock orbitals, in x2c-TZVPPall, plus MP2's change on going to x2c-QZVPPall with added diffuse functions. Hf to Hg instead have cc-pwCVTZ-PP and cc-pwCVQZ-PP, with core potentials. The valence is correlated, with any shells just under it, and the rest is frozen. It isn't extrapolated to a complete basis.", "thermal_terms": "An ideal gas at 1 bar, of rigid rotors with PBE0-D3(BJ)'s unscaled harmonic vibrations. The entropy of modes under about 100 cm⁻¹ is damped by Grimme's formula. Only one conformer counts, so entropies and free energies of floppy molecules are rough. All the methods share these terms, and the spin–orbit shift.", "charges_and_bond_orders": "Intrinsic charges and spin populations come from the DFT code's own form of intrinsic atomic orbitals, and bond orders are Wiberg–Mayer indices in similar orbitals.", "spin_orbit_coupling": "Only degenerate radicals' first-order lowering is counted, from their PBE0 orbitals, or for a free atom from the DFT code's built-in PBE atom."}, "check_against_measurements": "This reaction counts as unchecked, as the check had too few cases like it. On 30 measured exchange enthalpies (nearly all the mean, per ligand, of replacing all of a centre's halides, methyls or hydrides with HF or water), ωB97M-V is off by a mean of 5 kJ/mol (11%), and passes the marks that were set beforehand.", "check_of_the_search": "Of 139 random reactions that were searched again, with 2.5 times the effort and other random starts, 0 of 263 species and 2 of 32 saddles came out over 4 kJ/mol lower. The largest fall in a barrier was 41 kJ/mol (13%). The reaction enthalpies moved by a mean of 0.1 kJ/mol (0.04%). That leaves out 1 whose repeat hadn't ended.", "products_less_reactants": {"enthalpy_at_298_K_kJ_per_mol": {"ωB97M-V": -160.4, "PBE0-D3(BJ)": -153.6, "r²SCAN-D4": -166.3, "ωB97M(2)": -162.3, "CCSD(T)": -162.6}, "agreement": "The 5 values agree on its sign. They span 13 kJ/mol, or 8% of ωB97M-V's.", "its_parts_kJ_per_mol": {"ωB97M-V electronic energy": -164.0, "spin–orbit shift": 0.0, "PBE0-D3(BJ) zero-point energy": 8.5, "heating to 298 K": -4.8}, "PBE0-D3(BJ)_entropy_at_298_K_J_per_mol_K": 13, "ωB97M-V_Gibbs_energy_at_1_bar_kJ_per_mol": {"298 K": -164, "500 K": -168, "700 K": -172}, "D3(BJ)_dispersion's_part_of_PBE0's_value_kJ_per_mol": 11.2}, "barrier": {"path": "One step, in the reactant's spin, in which one molecule of the co-reactant binds to the centre, and passes a hydrogen to the leaving ligand's donor atom. No other mechanism was searched, and one may be faster. Any complex of the two reactants isn't calculated here. Where a Lewis acid meets a base such as NH3 or H2O, the barrier from their complex can be higher by 100 kJ/mol or more.", "search": "It's the lowest found in 32 tries with the learned potential OrbMol-v2, refined in PBE0-D3(BJ). Only the potential's own saddle, which lies close by, was followed downhill to both sides.", "check_against_measurements": "This kind of step is unchecked, as the check had no such case. A check on 9 measured activation energies (of β-hydride elimination from alkyls of B, Al and Ga, and of the decay of SiH4, Si2H6 and GeH4) missed its marks, as only 5 gave a saddle in PBE0. With ωB97M-V added for such saddles, 9 of the same cases give one, and ωB97M-V is off by a mean of 10 kJ/mol (6.3%), and most on Si2H6, whose saddle lies under its products. Its changes between like molecules are 83% off, and too few are clear for a verdict.", "notes": ["The saddle lies below the separate reactants, which first bind to each other."], "from_the_separate_reactants_to_the_saddle_without_tunnelling": {"enthalpy_at_298_K_kJ_per_mol": {"ωB97M-V": -21.6, "PBE0-D3(BJ)": -29.4, "r²SCAN-D4": -40.3, "ωB97M(2)": -17.5, "CCSD(T)": -18.6}, "agreement": "The 5 values agree on its sign. They span 23 kJ/mol, or 105% of ωB97M-V's.", "its_parts_kJ_per_mol": {"ωB97M-V electronic energy": -17.0, "spin–orbit shift": 0.0, "PBE0-D3(BJ) zero-point energy": 1.9, "heating to 298 K": -6.5}, "PBE0-D3(BJ)_entropy_at_298_K_J_per_mol_K": -171, "ωB97M-V_Gibbs_energy_at_1_bar_kJ_per_mol": {"298 K": 29, "500 K": 63, "700 K": 97}, "D3(BJ)_dispersion's_part_of_PBE0's_value_kJ_per_mol": -11.4}, "saddle_in_PBE0-D3(BJ)": {"imaginary_wavenumber_cm⁻¹": 1095, "breaking": [{"bond": "O–H", "length_Å": 1.153, "order": 0.48}, {"bond": "Al–C", "length_Å": 2.131, "order": 0.44}], "forming": [{"bond": "C–H", "length_Å": 1.542, "order": 0.28}, {"bond": "Al–O", "length_Å": 1.917, "order": 0.41}], "moving_hydrogen's_intrinsic_charge_e": 0.34, "centre's_intrinsic_charge_e": 1.12, "atoms_Å": "Al 0.000 0.000 0.000; C -0.057 -0.161 2.911; C -0.798 -0.665 1.673; C -0.911 -2.189 1.692; H -0.527 -0.517 3.836; H 0.980 -0.511 2.930; H -0.031 0.931 2.964; H -1.818 -0.258 1.705; H 0.073 -2.664 1.668; H -1.413 -2.544 2.600; H -1.479 -2.572 0.839; C 2.434 -1.652 0.028; C 1.828 -0.419 -0.641; C 1.892 -0.558 -2.161; H 2.459 -1.562 1.117; H 3.462 -1.831 -0.309; H 1.864 -2.556 -0.205; H 2.449 0.445 -0.364; H 2.914 -0.741 -2.512; H 1.533 0.336 -2.681; H 1.292 -1.407 -2.510; C 0.228 2.891 -1.373; C -0.419 2.074 -0.257; C -1.743 2.677 0.203; H 0.342 3.944 -1.094; H -0.380 2.871 -2.284; H 1.218 2.511 -1.635; H 0.269 2.138 0.609; H -2.488 2.651 -0.598; H -1.631 3.725 0.502; H -2.164 2.132 1.050; O -1.250 -0.133 -1.447; H -1.004 0.948 -1.133; H -0.893 -0.323 -2.318"}}, "rates": {"method": "Transition-state theory for this one path, with no tunnelling or recrossing, for a free precursor molecule in 100 Pa of the co-reactant. It's capped where the step or its reverse would outrun the collisions of hard spheres 5 Å across. Where the two bind by over about 90 kJ/mol, most of the precursor can be held as their complex, and reacts more slowly than this. It's the forward rate alone, in the high-pressure limit, so a small molecule at a reactor's pressure can be far slower, and a surface far faster. The rates aren't checked against measurements, and an error of 10 kJ/mol changes one 8-fold at 300 °C. The methods share their entropies, whose error can be tenfold too, and isn't in the spread.", "200 °C": {"log10_of_the_rate_per_s": {"ωB97M-V": 3.5, "PBE0-D3(BJ)": 4.4, "r²SCAN-D4": 5.6, "ωB97M(2)": 3.0, "CCSD(T)": 3.2}, "spread_across_methods_in_powers_of_ten": 2.5, "in_ωB97M-V": {"set_by": "the saddle", "ΔH_kJ_per_mol": -22, "log10_of_the_prefactor_of_exp(−ΔH/RT)_per_s": 1.1}}, "300 °C": {"log10_of_the_rate_per_s": {"ωB97M-V": 3.2, "PBE0-D3(BJ)": 3.9, "r²SCAN-D4": 4.9, "ωB97M(2)": 2.8, "CCSD(T)": 2.9}, "spread_across_methods_in_powers_of_ten": 2.1, "in_ωB97M-V": {"set_by": "the saddle", "ΔH_kJ_per_mol": -22, "log10_of_the_prefactor_of_exp(−ΔH/RT)_per_s": 1.2}}, "400 °C": {"log10_of_the_rate_per_s": {"ωB97M-V": 3.0, "PBE0-D3(BJ)": 3.6, "r²SCAN-D4": 4.4, "ωB97M(2)": 2.7, "CCSD(T)": 2.8}, "spread_across_methods_in_powers_of_ten": 1.8, "in_ωB97M-V": {"set_by": "the saddle", "ΔH_kJ_per_mol": -21, "log10_of_the_prefactor_of_exp(−ΔH/RT)_per_s": 1.4}}}, "species": [{"species": "Al(iPr)3", "name": "triisopropylaluminium", "formula": "C9H21Al", "spin": "singlet", "starts_relaxed": {"by the learned potential": 32, "by DFT, until clearly higher": 2}, "in_PBE0-D3(BJ)": {"bonds_to_the_centre": [{"ligand": "iPr", "count": 3, "distances_Å": {"Al–C": 1.978}, "bond_order": 0.79, "relaxed_force_constant_N_per_m": 207, "ligand's_intrinsic_charge_e": -0.36}], "angles_degrees": {"C–Al–C": [119, 120]}, "centre's_charge_e": {"intrinsic": 1.09, "Bader": 2.26}, "dipole_moment_D": 0.14, "highest_filled_level_eV": -6.53, "orbital_gap_eV": 5.87, "zero_point_energy_kJ_per_mol": 730.2, "entropy_at_298_K_J_per_mol_K": 526, "strongest_harmonic_infrared_bands_[cm⁻¹,km/mol]": [[630, 157], [3006, 308], [3063, 106], [3071, 124], [3098, 123]], "atoms_Å": "Al 0.000 0.000 0.000; C -1.079 -0.621 2.599; C -1.261 -1.022 1.131; C -1.135 -2.534 0.968; H -1.787 -1.151 3.247; H -0.077 -0.868 2.965; H -1.232 0.449 2.762; H -2.278 -0.726 0.836; H -0.130 -2.882 1.227; H -1.835 -3.070 1.619; H -1.330 -2.859 -0.057; C 2.336 -0.175 -1.808; C 1.662 -0.866 -0.628; C 2.619 -0.947 0.567; H 1.714 -0.189 -2.707; H 3.289 -0.654 -2.066; H 2.558 0.873 -1.587; H 1.417 -1.895 -0.921; H 3.557 -1.447 0.297; H 2.191 -1.498 1.410; H 2.893 0.049 0.934; C -0.955 1.940 -1.857; C -0.362 1.893 -0.444; C -1.276 2.612 0.542; H -1.153 2.971 -2.174; H -1.912 1.410 -1.912; H -0.291 1.496 -2.605; H 0.599 2.422 -0.476; H -2.235 2.097 0.651; H -1.500 3.634 0.213; H -0.835 2.683 1.540"}}, {"species": "H2O", "name": "water", "formula": "H2O", "smiles": "O", "spin": "singlet"}, {"species": "Al(iPr)2(OH)", "name": "hydroxodiisopropylaluminium", "formula": "C6H15AlO", "spin": "singlet", "starts_relaxed": {"by the learned potential": 32, "by DFT, until clearly higher": 3}, "in_PBE0-D3(BJ)": {"bonds_to_the_centre": [{"ligand": "iPr", "count": 2, "distances_Å": {"Al–C": 1.972}, "bond_order": 0.77, "relaxed_force_constant_N_per_m": 211, "ligand's_intrinsic_charge_e": -0.37}, {"ligand": "OH", "count": 1, "distances_Å": {"Al–O": 1.707}, "bond_order": 0.85, "relaxed_force_constant_N_per_m": 379, "ligand's_intrinsic_charge_e": -0.49}], "angles_degrees": {"C–Al–C": [123], "C–Al–O": [116, 121]}, "centre's_charge_e": {"intrinsic": 1.22, "Bader": 2.33}, "dipole_moment_D": 1.28, "highest_filled_level_eV": -6.65, "orbital_gap_eV": 6.17, "zero_point_energy_kJ_per_mol": 523.7, "entropy_at_298_K_J_per_mol_K": 459, "strongest_harmonic_infrared_bands_[cm⁻¹,km/mol]": [[403, 103], [660, 206], [838, 97], [3013, 209], [3074, 134]], "atoms_Å": "Al 0.000 0.000 0.000; C -0.351 -1.211 -2.601; C 0.756 -0.658 -1.698; C 1.880 -1.676 -1.525; H -1.152 -0.487 -2.772; H -0.811 -2.106 -2.170; H 0.041 -1.500 -3.583; H 1.173 0.227 -2.200; H 2.285 -1.996 -2.492; H 2.713 -1.278 -0.940; H 1.528 -2.579 -1.017; C -1.565 2.005 1.453; C -1.436 1.340 0.084; C -1.309 2.381 -1.029; H -2.422 2.688 1.485; H -1.686 1.276 2.255; H -0.677 2.597 1.693; H -2.363 0.777 -0.101; H -2.161 3.070 -1.031; H -1.255 1.928 -2.023; H -0.410 2.993 -0.905; O 0.552 -0.609 1.496; H 1.233 -1.273 1.569"}}, {"species": "C3H8", "name": "propane", "formula": "C3H8", "smiles": "CCC", "spin": "singlet"}], "run_times": ["search over shapes, conformers and spins, with the learned potential OrbMol-v2, 4 runs (3 to 31 atoms): 13 to 135 s each on 4 vCPUs (AMD EPYC, Intel Xeon).", "PBE0-D3(BJ) relaxations and vibrations, in the DFT code (31 atoms): 191 s on 16 vCPUs (Intel Xeon).", "single points in four functionals, with PBE0's charges and bond orders, in the DFT code, 2 runs (31 to 34 atoms): 99 to 144 s each on 16 vCPUs (AMD EPYC).", "PBE0-D3(BJ) relaxations and vibrations, in the DFT code, 2 runs (3 to 11 atoms): 7 to 12 s each on 4 vCPUs (AMD EPYC).", "single points in four functionals, with PBE0's charges and bond orders, in the DFT code, 2 runs (3 to 11 atoms): 13 to 34 s each on 4 vCPUs (AMD EPYC).", "PBE0-D3(BJ) relaxations and vibrations, in the DFT code (23 atoms): 224 s on 8 vCPUs (Intel Xeon).", "single points in four functionals, with PBE0's charges and bond orders, in the DFT code (23 atoms): 90 s on 8 vCPUs (AMD EPYC).", "CCSD(T) in a triple-zeta basis, and MP2 in a quadruple-zeta one, in the DFT code, 2 runs (31 to 34 atoms): 32 to 62 s each on one H200.", "CCSD(T) in a triple-zeta basis, and MP2 in a quadruple-zeta one, in the DFT code (3 atoms): 3 s on 4 vCPUs (AMD EPYC).", "CCSD(T) in a triple-zeta basis, and MP2 in a quadruple-zeta one, in the DFT code (23 atoms): 300 s on 32 vCPUs (AMD EPYC).", "CCSD(T) in a triple-zeta basis, and MP2 in a quadruple-zeta one, in the DFT code (11 atoms): 12 s on 8 vCPUs (AMD EPYC).", "search for the saddle point, with the learned potential OrbMol-v2 (34 atoms): 977 s on 4 vCPUs (AMD EPYC).", "PBE0-D3(BJ) saddle search and vibrations, in the DFT code (34 atoms): 114 s on 16 vCPUs (AMD EPYC)."]}